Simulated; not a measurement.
{"material": "YNi₃ on AlSb(001)", "family": "metallic compounds on III–V and II–VI semiconductors", "design": {"semiconductor": "AlSb", "face": "(001)", "contact": "YNi3"}, "name": "YNi₃ on AlSb(001)", "semiconductor": "AlSb", "semiconductor_face": "(001)", "contact": "YNi3", "contact_structure": "relaxed from COD 2310248", "contact_space_group": "R-3m", "spin": "none, so any magnetic order is left out", "terminating_element": null, "segregated_element": null, "method": "Periodic cells of alternating semiconductor and contact, each with two interfaces and its own orientation of the contact, which takes the strain. The learned potential PET-MAD chose each cell's endings and arrangement. Our DFT code then relaxed all but the semiconductor's middle in r²SCAN (PAW, 480 eV). A barrier joins r²SCAN's Fermi level to the bulk's HSE06 band edges through the electrostatic potential in that middle, with spin–orbit coupling in the valence edge. It and the interface energy are means of the cell's two interfaces. The interface energy is against the bulk semiconductor and the strained contact, whose strain energy is the learned potential's, at the chemical potentials given, which are in the middle of any range that is left free, and against the pure element for any added atoms. That with no reservoir has each cell at the potentials that favour it least, of those that the two crystals allow. A relaxation has settled once its forces are under 0.12 eV/Å and the next step promises under 0.03 eV, or once they are under 0.35 eV/Å and two steps have gained under 0.03 eV.", "check_against_measurements": {"summary": "This method failed its comparison with measurements on such contacts. Against 47 published barriers of cleanly laid contacts on III–V crystals, nearly all pure metals and two on an antimony-covered face, it was 0.30 eV off (root mean square), and 0.19 eV too low on average. The difference between two contacts on one crystal was 0.22 eV off, which is worse than the 0.17 eV of predicting none, though the difference between two semiconductors under one metal did beat that. These compounds, the ordered alloys and interface energies are unchecked. So these values are this method's, and aren't known to be a real contact's.", "properties": {}}, "notes": ["every interface is clean and at 0 K; the search lets the outer 3 to 4 Å of each crystal mix, which for a reactive metal can take up most or all of the contact, as that may be only 11 Å thick", "the search is short and can miss the lowest arrangement, and the barriers have no image lowering or band bending", "the k-mesh is shifted to leave out the zone's centre, so states at a band's very edge aren't sampled; a negative barrier means that the Fermi level lies in the band, and its size is rough", "VASP supplied the band edges' small steps from the k-mesh to the true extrema, and the spin–orbit shift"], "caution": "Some of these results are doubtful; see the notes after them.", "electron_barrier_eV": 0.53, "hole_barrier_eV": 1.04, "hse06_band_gap_eV": 1.57, "interface_energy_J_per_m2": 0.19, "interface_energy_with_no_reservoir_J_per_m2": 0.47, "values_are": "means over the cells", "cells_without_a_result": 0, "barrier_standard_error_eV": 0.14, "barrier_standard_error_is": "from the 0.14 eV by which such a contact's cells usually scatter", "chemical_potentials_against_the_elements_eV": {"Al": -0.27, "Sb": -0.27, "Y": -0.72, "Ni": -0.24}, "cells": [{"contact_face": "(0001)", "contact_strains_percent": [6.3, 2.3], "area_angstrom2": 114.6, "formula": "Al48Ni88Sb48Y35", "electron_barrier_eV": 0.53, "hole_barrier_eV": 1.04, "interface_energy_J_per_m2": 0.19, "rough_electron_barriers_at_the_semiconductors_upper_and_lower_faces_from_the_field_in_its_middle_eV": [0.64, 0.41], "k_mesh": [4, 2, 1], "largest_force_eV_per_angstrom": 0.073, "relaxation_settled": true, "thickest_mixed_layer_angstrom": 2.3, "contact_atoms": 123, "contact_atoms_over_3.6_angstrom_from_the_semiconductors": 78, "structure_from_the_learned_potential": {"lattice_angstrom": [[-8.74, 0.0, 0.0], [-4.37, -13.11, 0.0], [0.542, 1.123, 40.909]], "species": ["Ni", "Ni", "Ni", "Ni", "Ni", "Ni", "Ni", "Ni", "Ni", "Ni", "Ni", "Ni", "Ni", "Ni", "Ni", "Y", "Y", "Y", "Y", "Y", "Ni", "Ni", "Ni", "Ni", "Ni", "Y", "Y", "Y", "Y", "Y", "Sb", "Sb", "Sb", "Sb", "Sb", "Sb", "Al", "Al", "Al", "Al", "Al", "Al", "Sb", "Sb", "Sb", "Sb", "Sb", "Sb", "Al", "Al", "Al", "Al", "Al", "Al", "Sb", "Sb", "Sb", "Sb", "Sb", "Sb", "Al", "Al", "Al", "Al", "Al", "Al", "Sb", "Sb", "Sb", "Sb", "Sb", "Sb", "Al", "Al", "Al", "Al", "Al", "Al", "Sb", "Sb", "Sb", "Sb", "Sb", "Sb", "Al", "Al", "Al", "Al", "Al", "Al", "Sb", "Sb", "Sb", "Sb", "Sb", "Sb", "Al", "Al", "Al", "Al", "Al", "Al", "Sb", "Sb", "Sb", "Sb", "Sb", "Sb", "Al", "Al", "Al", "Al", "Al", "Al", "Sb", "Sb", "Sb", "Sb", "Sb", "Sb", "Y", "Y", "Y", "Y", "Y", "Al", "Al", "Al", "Ni", "Ni", "Ni", "Ni", "Al", "Al", "Ni", "Ni", "Ni", "Al", "Ni", "Ni", "Ni", "Ni", "Ni", "Ni", "Y", "Y", "Ni", "Ni", "Y", "Y", "Y", "Ni", "Ni", "Ni", "Ni", "Ni", "Ni", "Ni", "Ni", "Ni", "Ni", "Ni", "Ni", "Ni", "Ni", "Ni", "Ni", "Ni", "Ni", "Ni", "Ni", "Ni", "Ni", "Ni", "Y", "Y", "Y", "Y", "Y", "Ni", "Ni", "Ni", "Ni", "Ni", "Y", "Y", "Y", "Y", "Y", "Ni", "Ni", "Ni", "Ni", "Ni", "Ni", "Ni", "Ni", "Ni", "Ni", "Ni", "Ni", "Ni", "Ni", "Ni", "Ni", "Ni", "Ni", "Ni", "Ni", "Y", "Y", "Y", "Y", "Y", "Ni", "Ni", "Ni", "Ni", "Ni"], "cartesian_positions_angstrom": [[-3.466, -9.017, -14.469], [-7.838, -3.745, -14.426], [-5.66, -12.931, -14.382], [-5.685, -7.644, -14.347], [-10.054, -5.123, -14.332], [-7.962, -6.473, -14.318], [-3.597, -6.328, -14.32], [-3.415, -1.214, -14.313], [-7.785, -11.555, -14.333], [-12.232, -11.576, -14.334], [-7.872, -9.035, -14.324], [-9.996, -10.322, -14.35], [-3.486, -3.748, -14.288], [-7.877, -1.208, -14.273], [-5.64, -2.478, -14.275], [-10.045, -12.97, -13.239], [-10.305, -7.73, -13.065], [-5.974, -5.066, -13.039], [-5.445, -9.858, -12.873], [-0.964, -2.98, -12.733], [-7.142, -12.919, -12.494], [-2.876, -5.113, -12.393], [-7.242, -7.739, -12.388], [-11.383, -10.352, -12.387], [-6.917, -2.247, -12.157], [-4.385, -12.883, -12.025], [-4.133, -2.372, -11.713], [-8.562, -10.55, -11.704], [-4.282, -6.603, -10.638], [-8.629, -6.421, -10.533], [-6.378, -0.194, -10.248], [-10.947, -8.912, -10.23], [-6.562, -4.094, -10.188], [-6.573, -8.757, -10.093], [-2.212, -4.285, -10.06], [-2.333, -0.034, -10.084], [-8.702, -0.014, -8.68], [-4.339, -8.876, -8.487], [-8.786, -8.845, -8.479], [-8.71, -4.195, -8.457], [-4.417, -4.261, -8.453], [-4.4, -0.037, -8.454], [-8.736, -6.535, -7.027], [-8.74, -2.066, -6.952], [-4.368, -6.574, -7.025], [-4.371, -2.163, -6.884], [-8.751, -10.967, -6.926], [-4.361, -11.026, -6.984], [-6.555, -10.925, -5.408], [-6.555, -6.555, -5.408], [-10.925, -10.925, -5.408], [-2.185, -6.555, -5.408], [-2.185, -2.185, -5.408], [-6.555, -2.185, -5.408], [-6.555, -8.74, -3.863], [-6.555, -4.37, -3.863], [-10.925, -8.74, -3.863], [-2.185, -4.37, -3.863], [-6.555, -13.11, -3.863], [-10.925, -13.11, -3.863], [0.0, 0.0, -2.318], [-4.37, -8.74, -2.318], [-4.37, 0.0, -2.318], [-8.74, -8.74, -2.318], [-8.74, -4.37, -2.318], [-4.37, -4.37, -2.318], [-4.37, -10.925, -0.772], [-4.37, -6.555, -0.772], [-8.74, -10.925, -0.772], [-8.74, -6.555, -0.772], [-8.74, -2.185, -0.772], [-4.37, -2.185, -0.772], [-6.555, -2.185, 0.772], [-10.925, -10.925, 0.772], [-2.185, -2.185, 0.772], [-6.555, -10.925, 0.772], [-6.555, -6.555, 0.772], [-10.925, -6.555, 0.772], [-10.925, -13.11, 2.318], [-10.925, -8.74, 2.318], [-6.555, -13.11, 2.318], [-6.555, -8.74, 2.318], [-6.555, -4.37, 2.318], [-2.185, -4.37, 2.318], [-4.37, -4.37, 3.863], [-4.37, 0.0, 3.863], [-8.74, -4.37, 3.863], [0.0, 0.0, 3.863], [-4.37, -8.74, 3.863], [-8.74, -8.74, 3.863], [-4.37, -2.185, 5.408], [-8.74, -10.925, 5.408], [-8.74, -2.185, 5.408], [-4.37, -10.925, 5.408], [-4.37, -6.555, 5.408], [-8.74, -6.555, 5.408], [-2.182, -6.586, 6.95], [-2.18, -2.081, 6.936], [-6.559, -6.567, 6.953], [-6.564, -2.115, 6.93], [-10.923, -10.982, 6.918], [-6.56, -11.009, 6.936], [-2.128, -4.301, 8.385], [-6.58, -4.308, 8.434], [-6.542, -8.825, 8.444], [-10.907, -8.833, 8.459], [-10.947, -13.093, 8.576], [-6.546, -13.089, 8.657], [-4.326, -4.188, 9.832], [-8.722, -8.92, 9.978], [-4.356, -9.051, 9.968], [-8.758, -4.174, 9.992], [-8.808, -13.083, 10.168], [-13.057, -13.041, 10.229], [-4.507, -6.595, 10.982], [-8.928, -6.552, 11.223], [-4.349, -2.244, 11.72], [-8.798, -10.889, 11.897], [-8.664, -2.101, 11.878], [-4.344, -10.94, 11.976], [-6.504, -4.524, 12.529], [-6.505, -8.727, 12.587], [-6.816, -13.096, 12.913], [-10.82, -8.89, 13.205], [-1.924, -4.087, 13.283], [-3.958, -6.496, 13.46], [-6.446, -1.495, 13.79], [-8.567, -6.563, 13.81], [-6.19, -6.539, 14.36], [-4.272, -10.606, 14.639], [-8.658, -10.626, 14.635], [-8.557, -2.42, 14.675], [-10.789, -11.751, 14.853], [-4.25, -2.578, 14.898], [-10.832, -6.523, 14.913], [-4.493, -0.155, 14.928], [-4.33, -8.126, 14.999], [0.017, -0.029, 14.95], [-6.471, -3.733, 15.024], [-4.286, -4.937, 15.028], [-2.1, -1.364, 15.055], [-6.571, -9.022, 15.115], [-8.73, -4.794, 15.137], [-8.897, -8.288, 15.142], [-6.599, -11.912, 16.604], [-10.964, -9.137, 16.757], [-12.382, -11.719, 16.765], [-3.667, -6.517, 16.783], [-2.134, -3.982, 16.822], [-6.619, -6.558, 16.849], [-6.441, -1.206, 16.846], [-5.03, -9.499, 16.808], [-9.449, -6.541, 16.806], [-5.094, -3.835, 16.951], [-0.578, -1.438, 16.862], [-9.39, -11.687, 16.806], [-8.046, -9.556, 16.857], [-3.598, -1.362, 16.891], [-7.922, -3.591, 16.915], [-8.703, -0.002, 18.719], [-8.762, -10.542, 18.835], [-4.367, -7.915, 18.662], [-8.703, -5.219, 18.709], [-4.33, -2.621, 18.826], [-4.317, -10.527, 18.792], [-8.71, -7.918, 18.671], [-4.35, -5.26, 18.75], [-8.734, -2.594, 18.881], [-4.353, -0.001, 18.746], [-10.903, -11.831, 18.732], [-6.523, -9.21, 18.709], [-10.907, -6.567, 18.705], [-6.532, -3.946, 18.838], [-2.125, -1.306, 18.777], [-6.542, -1.328, 20.15], [-6.509, -11.819, 20.054], [-10.916, -9.189, 20.095], [-6.522, -6.594, 20.104], [-2.164, -3.936, 20.14], [-12.368, -11.835, 20.748], [-7.987, -9.189, 20.72], [-3.636, -6.593, 20.71], [-8.014, -3.955, 20.788], [-3.616, -1.308, 20.759], [-5.11, -9.208, 21.352], [-9.474, -6.573, 21.286], [-5.115, -3.963, 21.363], [-0.744, -1.309, 21.419], [-9.465, -11.819, 21.316], [-5.102, -11.814, 22.755], [-9.471, -9.197, 22.674], [-5.119, -6.584, 22.706], [-9.492, -3.959, 22.747], [-5.105, -1.326, 22.711], [-11.658, -10.515, 22.721], [-7.288, -7.879, 22.724], [-2.922, -5.265, 22.715], [-7.29, -2.634, 22.777], [-2.916, -0.012, 22.75], [-7.279, -0.026, 22.739], [-7.276, -10.51, 22.716], [-2.917, -7.893, 22.722], [-7.298, -5.284, 22.742], [-2.919, -2.641, 22.766], [-6.511, -1.278, 24.647], [-6.6, -11.812, 24.649], [-10.883, -9.224, 24.6], [-6.554, -6.577, 24.649], [-2.208, -3.987, 24.664], [-5.104, -3.938, 24.61], [-0.763, -1.333, 24.759], [-9.451, -11.806, 24.52], [-5.112, -9.224, 24.678], [-9.47, -6.591, 24.57], [-12.327, -11.85, 24.677], [-8.033, -9.2, 24.632], [-3.678, -6.54, 24.637], [-8.031, -3.989, 24.669], [-3.697, -1.32, 24.678]]}, "structure_relaxed_in_r2scan": {"lattice_angstrom": [[-8.74, 0.0, 0.0], [-4.37, -13.11, 0.0], [0.52, 1.116, 40.898]], "species": ["Ni", "Ni", "Ni", "Ni", "Ni", "Ni", "Ni", "Ni", "Ni", "Ni", "Ni", "Ni", "Ni", "Ni", "Ni", "Y", "Y", "Y", "Y", "Y", "Ni", "Ni", "Ni", "Ni", "Ni", "Y", "Y", "Y", "Y", "Y", "Sb", "Sb", "Sb", "Sb", "Sb", "Sb", "Al", "Al", "Al", "Al", "Al", "Al", "Sb", "Sb", "Sb", "Sb", "Sb", "Sb", "Al", "Al", "Al", "Al", "Al", "Al", "Sb", "Sb", "Sb", "Sb", "Sb", "Sb", "Al", "Al", "Al", "Al", "Al", "Al", "Sb", "Sb", "Sb", "Sb", "Sb", "Sb", "Al", "Al", "Al", "Al", "Al", "Al", "Sb", "Sb", "Sb", "Sb", "Sb", "Sb", "Al", "Al", "Al", "Al", "Al", "Al", "Sb", "Sb", "Sb", "Sb", "Sb", "Sb", "Al", "Al", "Al", "Al", "Al", "Al", "Sb", "Sb", "Sb", "Sb", "Sb", "Sb", "Al", "Al", "Al", "Al", "Al", "Al", "Sb", "Sb", "Sb", "Sb", "Sb", "Sb", "Y", "Y", "Y", "Y", "Y", "Al", "Al", "Al", "Ni", "Ni", "Ni", "Ni", "Al", "Al", "Ni", "Ni", "Ni", "Al", "Ni", "Ni", "Ni", "Ni", "Ni", "Ni", "Y", "Y", "Ni", "Ni", "Y", "Y", "Y", "Ni", "Ni", "Ni", "Ni", "Ni", "Ni", "Ni", "Ni", "Ni", "Ni", "Ni", "Ni", "Ni", "Ni", "Ni", "Ni", "Ni", "Ni", "Ni", "Ni", "Ni", "Ni", "Ni", "Y", "Y", "Y", "Y", "Y", "Ni", "Ni", "Ni", "Ni", "Ni", "Y", "Y", "Y", "Y", "Y", "Ni", "Ni", "Ni", "Ni", "Ni", "Ni", "Ni", "Ni", "Ni", "Ni", "Ni", "Ni", "Ni", "Ni", "Ni", "Ni", "Ni", "Ni", "Ni", "Ni", "Y", "Y", "Y", "Y", "Y", "Ni", "Ni", "Ni", "Ni", "Ni"], "cartesian_positions_angstrom": [[-3.473, -9.029, -14.475], [-7.85, -3.736, -14.468], [-5.641, -12.918, -14.374], [-5.678, -7.623, -14.329], [-10.046, -5.128, -14.334], [-7.967, -6.478, -14.325], [-3.602, -6.324, -14.313], [-3.413, -1.207, -14.317], [-7.796, -11.55, -14.345], [-12.244, -11.56, -14.35], [-7.888, -9.034, -14.319], [-9.993, -10.34, -14.344], [-3.497, -3.74, -14.282], [-7.891, -1.216, -14.267], [-5.637, -2.467, -14.269], [-10.051, -12.982, -13.252], [-10.286, -7.747, -13.082], [-5.994, -5.025, -13.054], [-5.494, -9.893, -12.906], [-0.946, -2.955, -12.731], [-7.116, -12.905, -12.499], [-2.828, -5.091, -12.395], [-7.205, -7.751, -12.378], [-11.42, -10.333, -12.388], [-6.918, -2.235, -12.117], [-4.337, -12.846, -12.025], [-4.118, -2.378, -11.732], [-8.569, -10.576, -11.712], [-4.276, -6.651, -10.788], [-8.613, -6.409, -10.589], [-6.338, -0.192, -10.225], [-10.952, -8.937, -10.236], [-6.547, -4.092, -10.178], [-6.57, -8.785, -10.086], [-2.217, -4.298, -10.053], [-2.323, -0.083, -10.096], [-8.684, -0.015, -8.698], [-4.338, -8.842, -8.477], [-8.789, -8.824, -8.48], [-8.706, -4.232, -8.45], [-4.416, -4.287, -8.454], [-4.376, -0.031, -8.462], [-8.741, -6.549, -6.994], [-8.738, -2.079, -6.955], [-4.374, -6.565, -6.992], [-4.37, -2.168, -6.884], [-8.75, -10.956, -6.918], [-4.363, -11.017, -6.982], [-6.555, -10.925, -5.408], [-6.555, -6.555, -5.408], [-10.925, -10.925, -5.408], [-2.185, -6.555, -5.408], [-2.185, -2.185, -5.408], [-6.555, -2.185, -5.408], [-6.555, -8.74, -3.863], [-6.555, -4.37, -3.863], [-10.925, -8.74, -3.863], [-2.185, -4.37, -3.863], [-6.555, -13.11, -3.863], [-10.925, -13.11, -3.863], [0.0, 0.0, -2.318], [-4.37, -8.74, -2.318], [-4.37, 0.0, -2.318], [-8.74, -8.74, -2.318], [-8.74, -4.37, -2.318], [-4.37, -4.37, -2.318], [-4.37, -10.925, -0.772], [-4.37, -6.555, -0.772], [-8.74, -10.925, -0.772], [-8.74, -6.555, -0.772], [-8.74, -2.185, -0.772], [-4.37, -2.185, -0.772], [-6.555, -2.185, 0.772], [-10.925, -10.925, 0.772], [-2.185, -2.185, 0.772], [-6.555, -10.925, 0.772], [-6.555, -6.555, 0.772], [-10.925, -6.555, 0.772], [-10.925, -13.11, 2.318], [-10.925, -8.74, 2.318], [-6.555, -13.11, 2.318], [-6.555, -8.74, 2.318], [-6.555, -4.37, 2.318], [-2.185, -4.37, 2.318], [-4.37, -4.37, 3.863], [-4.37, 0.0, 3.863], [-8.74, -4.37, 3.863], [0.0, 0.0, 3.863], [-4.37, -8.74, 3.863], [-8.74, -8.74, 3.863], [-4.37, -2.185, 5.408], [-8.74, -10.925, 5.408], [-8.74, -2.185, 5.408], [-4.37, -10.925, 5.408], [-4.37, -6.555, 5.408], [-8.74, -6.555, 5.408], [-2.182, -6.58, 6.964], [-2.181, -2.086, 6.956], [-6.555, -6.568, 6.964], [-6.563, -2.123, 6.944], [-10.925, -10.98, 6.933], [-6.56, -11.012, 6.949], [-2.124, -4.304, 8.395], [-6.574, -4.313, 8.427], [-6.546, -8.828, 8.426], [-10.913, -8.826, 8.46], [-10.954, -13.096, 8.573], [-6.545, -13.092, 8.659], [-4.325, -4.211, 9.853], [-8.721, -8.926, 9.986], [-4.365, -9.039, 9.98], [-8.742, -4.191, 10.01], [-8.812, -13.08, 10.173], [-13.058, -13.045, 10.26], [-4.586, -6.604, 11.013], [-8.984, -6.565, 11.233], [-4.369, -2.235, 11.716], [-8.827, -10.9, 11.886], [-8.675, -2.118, 11.874], [-4.358, -10.942, 11.984], [-6.511, -4.51, 12.648], [-6.554, -8.743, 12.616], [-6.836, -13.073, 12.979], [-10.818, -8.892, 13.247], [-1.956, -4.054, 13.325], [-3.953, -6.497, 13.495], [-6.431, -1.454, 13.825], [-8.564, -6.546, 13.817], [-6.191, -6.629, 14.348], [-4.26, -10.616, 14.634], [-8.645, -10.633, 14.635], [-8.571, -2.403, 14.679], [-10.786, -11.756, 14.847], [-4.244, -2.561, 14.939], [-10.819, -6.509, 14.917], [-4.483, -0.138, 14.94], [-4.337, -8.147, 15.021], [0.009, -0.023, 14.965], [-6.466, -3.644, 15.082], [-4.303, -4.912, 15.025], [-2.102, -1.399, 15.059], [-6.56, -9.108, 15.137], [-8.696, -4.768, 15.137], [-8.86, -8.283, 15.146], [-6.592, -11.899, 16.625], [-10.956, -9.12, 16.748], [-12.373, -11.7, 16.763], [-3.664, -6.496, 16.798], [-2.124, -3.983, 16.81], [-6.601, -6.535, 16.824], [-6.45, -1.211, 16.849], [-5.019, -9.477, 16.841], [-9.438, -6.536, 16.82], [-5.075, -3.866, 16.978], [-0.586, -1.424, 16.875], [-9.401, -11.687, 16.819], [-8.051, -9.544, 16.874], [-3.591, -1.321, 16.907], [-7.923, -3.607, 16.945], [-8.694, 0.002, 18.717], [-8.744, -10.541, 18.836], [-4.36, -7.912, 18.668], [-8.694, -5.214, 18.71], [-4.321, -2.605, 18.821], [-4.314, -10.539, 18.797], [-8.7, -7.919, 18.668], [-4.347, -5.278, 18.77], [-8.72, -2.588, 18.885], [-4.355, 0.004, 18.762], [-10.905, -11.841, 18.734], [-6.518, -9.212, 18.719], [-10.906, -6.574, 18.721], [-6.526, -3.947, 18.854], [-2.119, -1.303, 18.789], [-6.534, -1.327, 20.157], [-6.498, -11.831, 20.072], [-10.902, -9.188, 20.087], [-6.512, -6.6, 20.104], [-2.156, -3.938, 20.134], [-12.362, -11.833, 20.756], [-7.975, -9.188, 20.722], [-3.624, -6.594, 20.722], [-8.009, -3.956, 20.796], [-3.608, -1.312, 20.764], [-5.093, -9.208, 21.352], [-9.469, -6.578, 21.291], [-5.107, -3.963, 21.368], [-0.737, -1.322, 21.437], [-9.458, -11.816, 21.31], [-5.102, -11.812, 22.751], [-9.466, -9.2, 22.664], [-5.118, -6.586, 22.701], [-9.497, -3.966, 22.74], [-5.101, -1.322, 22.702], [-11.659, -10.521, 22.727], [-7.288, -7.88, 22.722], [-2.921, -5.274, 22.714], [-7.287, -2.634, 22.796], [-2.92, -0.014, 22.748], [-7.281, -0.02, 22.731], [-7.276, -10.509, 22.714], [-2.915, -7.889, 22.732], [-7.294, -5.287, 22.736], [-2.932, -2.643, 22.772], [-6.502, -1.247, 24.637], [-6.604, -11.82, 24.644], [-10.875, -9.215, 24.59], [-6.552, -6.592, 24.643], [-2.208, -3.993, 24.657], [-5.117, -3.944, 24.61], [-0.778, -1.333, 24.768], [-9.452, -11.787, 24.502], [-5.115, -9.233, 24.66], [-9.485, -6.584, 24.566], [-12.324, -11.868, 24.671], [-8.042, -9.185, 24.624], [-3.695, -6.521, 24.632], [-8.046, -4.022, 24.652], [-3.717, -1.323, 24.676]]}}], "notes_on_the_results": {"notes": ["in its cell the two crystals have mixed, so the interface isn't abrupt: the barrier there is that of the mixed layer found, and not of the contact's own crystal and face, and the interface energy includes the heat of that reaction, as far as this thin cell and short search let it go", "the search could add or remove atoms at the chemical potentials given, as if from a reservoir, and the interface energy includes what that gained; had the two crystals been their only source, with pure elements left over, the same cells would give 0.47 J/m², or less if those elements reacted in turn"]}, "run_times": ["structure search with the learned potential PET-MAD (219 atoms): 2,206 s on 16 vCPUs (AMD EPYC).", "r²SCAN relaxation in our DFT code (219 atoms): 481 s on 60 vCPUs (AMD EPYC).", "r²SCAN single point in our DFT code (219 atoms): 998 s on 60 vCPUs (AMD EPYC)."]}